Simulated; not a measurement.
{"series": "The ions of Zr(NMe2)₃₋ₙ(OH)ₙ, in the gas", "what_changes": "the number of NMe2 ligands that OH replaces, n", "about": "These values are gathered from the members' own records, and the series may have further members that aren't given here. A pair of members is compared in the methods that have both. The methods disagree on it if two put it in opposite orders, each by more than any stated margin, and it's otherwise too close to tell if one is within that margin. Signs are counted likewise. A percentage is null where the mean size is within the margin. Agreement between methods doesn't show that they're right.", "quantities": [{"quantity": "the vertical ionisation energy, in eV", "methods_and_checks": ["Single points in PySCF, in a triple-zeta basis with diffuse functions (quadruple zeta for CCSD(T)), on ωB97X-D3(BJ) structures, with a shared spin–orbit shift and, unless the value is vertical, zero-point energy. A member may never have been made. The check that follows covers only the members that are marked as within it. On 24 measured vertical ionisation energies of transition metals' compounds (d⁰ and d¹⁰ halides and oxides, metallocenes and two carbonyls), ωB97M-V is off by a mean of 0.22 eV (2.3%), which passes the limit of 5% that was set beforehand, as do its trends."], "members": [{"member": "Zr(NMe2)3", "ωB97M-V": 5.27, "PBE0-D3(BJ)": 5.24, "r²SCAN-D4": 5.24, "B2GP-PLYP-D3(BJ)": 5.17}, {"member": "Zr(NMe2)2(OH)", "ωB97M-V": 5.59, "PBE0-D3(BJ)": 5.59, "r²SCAN-D4": 5.59, "B2GP-PLYP-D3(BJ)": 5.52}, {"member": "Zr(NMe2)(OH)2", "ωB97M-V": 5.96, "PBE0-D3(BJ)": 5.98, "r²SCAN-D4": 5.97, "B2GP-PLYP-D3(BJ)": 5.92, "CCSD(T)": 5.98}, {"member": "Zr(OH)3", "ωB97M-V": 6.5, "PBE0-D3(BJ)": 6.56, "r²SCAN-D4": 6.54, "B2GP-PLYP-D3(BJ)": 6.52, "CCSD(T)": 6.56}], "agreement": {"margin": 0.05, "all methods": {"on_each_member's_sign": {"agree": 4, "disagree": 0}, "on_each_pair's_order": {"agree": 6, "disagree": 0}}, "PBE0-D3(BJ) against ωB97M-V": {"on_each_member's_sign": {"agree": 4, "disagree": 0}, "on_each_pair's_order": {"agree": 6, "disagree": 0}, "mean_difference": 0.0125, "mean_absolute_difference_as_percent_of_the_mean_size": 0.5, "mean_absolute_difference_in_changes_between_members_as_percent_of_their_mean_size": 7.1}, "r²SCAN-D4 against ωB97M-V": {"on_each_member's_sign": {"agree": 4, "disagree": 0}, "on_each_pair's_order": {"agree": 6, "disagree": 0}, "mean_difference": 0.005, "mean_absolute_difference_as_percent_of_the_mean_size": 0.3, "mean_absolute_difference_in_changes_between_members_as_percent_of_their_mean_size": 5.4}, "B2GP-PLYP-D3(BJ) against ωB97M-V": {"on_each_member's_sign": {"agree": 4, "disagree": 0}, "on_each_pair's_order": {"agree": 6, "disagree": 0}, "mean_difference": -0.0475, "mean_absolute_difference_as_percent_of_the_mean_size": 1.0, "mean_absolute_difference_in_changes_between_members_as_percent_of_their_mean_size": 9.6}, "CCSD(T) against ωB97M-V": {"on_each_member's_sign": {"agree": 2, "disagree": 0}, "on_each_pair's_order": {"agree": 1, "disagree": 0}, "mean_difference": 0.04, "mean_absolute_difference_as_percent_of_the_mean_size": 0.6, "mean_absolute_difference_in_changes_between_members_as_percent_of_their_mean_size": 7.4}}}, {"quantity": "the adiabatic ionisation energy, in eV", "methods_and_checks": ["Single points in PySCF, in a triple-zeta basis with diffuse functions (quadruple zeta for CCSD(T)), on ωB97X-D3(BJ) structures, with a shared spin–orbit shift and, unless the value is vertical, zero-point energy. A member may never have been made. Each ion has the lowest form that any start reached. Other isomers weren't searched for, and may lie lower. The check that follows covers only the members that are marked as within it. On 23 measured adiabatic ionisation energies of transition metals' compounds (small oxides, carbonyls, Cp compounds and three monofluorides), ωB97M-V is off by a mean of 0.22 eV (2.9%), which passes the limit of 5% that was set beforehand, as do its trends."], "members": [{"member": "Zr(NMe2)3", "ωB97M-V": 5.17, "PBE0-D3(BJ)": 5.14, "r²SCAN-D4": 5.15, "B2GP-PLYP-D3(BJ)": 5.07}, {"member": "Zr(NMe2)2(OH)", "ωB97M-V": 5.49, "PBE0-D3(BJ)": 5.49, "r²SCAN-D4": 5.49, "B2GP-PLYP-D3(BJ)": 5.43}, {"member": "Zr(NMe2)(OH)2", "ωB97M-V": 5.85, "PBE0-D3(BJ)": 5.86, "r²SCAN-D4": 5.88, "B2GP-PLYP-D3(BJ)": 5.83, "CCSD(T)": 5.9}, {"member": "Zr(OH)3", "ωB97M-V": 6.32, "PBE0-D3(BJ)": 6.33, "r²SCAN-D4": 6.33, "B2GP-PLYP-D3(BJ)": 6.35, "CCSD(T)": 6.4}], "agreement": {"margin": 0.05, "all methods": {"on_each_member's_sign": {"agree": 4, "disagree": 0}, "on_each_pair's_order": {"agree": 6, "disagree": 0}}, "PBE0-D3(BJ) against ωB97M-V": {"on_each_member's_sign": {"agree": 4, "disagree": 0}, "on_each_pair's_order": {"agree": 6, "disagree": 0}, "mean_difference": -0.0025, "mean_absolute_difference_as_percent_of_the_mean_size": 0.2, "mean_absolute_difference_in_changes_between_members_as_percent_of_their_mean_size": 3.4}, "r²SCAN-D4 against ωB97M-V": {"on_each_member's_sign": {"agree": 4, "disagree": 0}, "on_each_pair's_order": {"agree": 6, "disagree": 0}, "mean_difference": 0.005, "mean_absolute_difference_as_percent_of_the_mean_size": 0.3, "mean_absolute_difference_in_changes_between_members_as_percent_of_their_mean_size": 4.2}, "B2GP-PLYP-D3(BJ) against ωB97M-V": {"on_each_member's_sign": {"agree": 4, "disagree": 0}, "on_each_pair's_order": {"agree": 6, "disagree": 0}, "mean_difference": -0.0375, "mean_absolute_difference_as_percent_of_the_mean_size": 0.9, "mean_absolute_difference_in_changes_between_members_as_percent_of_their_mean_size": 11.3}, "CCSD(T) against ωB97M-V": {"on_each_member's_sign": {"agree": 2, "disagree": 0}, "on_each_pair's_order": {"agree": 1, "disagree": 0}, "mean_difference": 0.065, "mean_absolute_difference_as_percent_of_the_mean_size": 1.1, "mean_absolute_difference_in_changes_between_members_as_percent_of_their_mean_size": 6.4}}}, {"quantity": "the adiabatic electron affinity, in eV", "methods_and_checks": ["Single points in PySCF, in a triple-zeta basis with diffuse functions (quadruple zeta for CCSD(T)), on ωB97X-D3(BJ) structures, with a shared spin–orbit shift and, unless the value is vertical, zero-point energy. A member may never have been made. Each ion has the lowest form that any start reached. Other isomers weren't searched for, and may lie lower. The check that follows covers only the members that are marked as within it. On 36 measured adiabatic electron affinities of transition metals' compounds (mostly oxides and carbonyls, with only two halides), ωB97M-V is off by a mean of 0.20 eV (9.8%), which passes the limit of 12% that was set beforehand, as do its trends."], "members": [{"member": "Zr(NMe2)3", "note": "Zr(NMe2)3⁻ holds its electron so weakly that more diffuse functions might bind it markedly more.", "ωB97M-V": 0.08, "PBE0-D3(BJ)": 0.08, "r²SCAN-D4": 0.06, "B2GP-PLYP-D3(BJ)": 0.21}, {"member": "Zr(NMe2)2(OH)", "ωB97M-V": 0.15, "PBE0-D3(BJ)": 0.12, "r²SCAN-D4": 0.12, "B2GP-PLYP-D3(BJ)": 0.23}, {"member": "Zr(NMe2)(OH)2", "note": "Zr(NMe2)(OH)2⁻ holds its electron so weakly that more diffuse functions might bind it markedly more.", "ωB97M-V": 0.17, "PBE0-D3(BJ)": 0.14, "r²SCAN-D4": 0.12, "B2GP-PLYP-D3(BJ)": 0.27, "CCSD(T)": 0.37}, {"member": "Zr(OH)3", "ωB97M-V": 0.22, "PBE0-D3(BJ)": 0.21, "r²SCAN-D4": 0.18, "B2GP-PLYP-D3(BJ)": 0.28, "CCSD(T)": 0.38}], "agreement": {"margin": 0.05, "all methods": {"on_each_member's_sign": {"agree": 4, "disagree": 0}, "on_each_pair's_order": {"agree": 2, "disagree": 0, "too_close_to_tell": 4}}, "PBE0-D3(BJ) against ωB97M-V": {"on_each_member's_sign": {"agree": 4, "disagree": 0}, "on_each_pair's_order": {"agree": 3, "disagree": 0, "too_close_to_tell": 3}, "mean_difference": -0.0175, "mean_absolute_difference_as_percent_of_the_mean_size": 11.3, "mean_absolute_difference_in_changes_between_members_as_percent_of_their_mean_size": 25.0}, "r²SCAN-D4 against ωB97M-V": {"on_each_member's_sign": {"agree": 4, "disagree": 0}, "on_each_pair's_order": {"agree": 4, "disagree": 0, "too_close_to_tell": 2}, "mean_difference": -0.035, "mean_absolute_difference_as_percent_of_the_mean_size": 22.6, "mean_absolute_difference_in_changes_between_members_as_percent_of_their_mean_size": 22.7}, "B2GP-PLYP-D3(BJ) against ωB97M-V": {"on_each_member's_sign": {"agree": 4, "disagree": 0}, "on_each_pair's_order": {"agree": 2, "disagree": 0, "too_close_to_tell": 4}, "mean_difference": 0.0925, "mean_absolute_difference_as_percent_of_the_mean_size": 59.7, "mean_absolute_difference_in_changes_between_members_as_percent_of_their_mean_size": 52.3}, "CCSD(T) against ωB97M-V": {"on_each_member's_sign": {"agree": 2, "disagree": 0}, "on_each_pair's_order": {"agree": 0, "disagree": 0, "too_close_to_tell": 1}, "mean_difference": 0.18, "mean_absolute_difference_as_percent_of_the_mean_size": 92.3, "mean_absolute_difference_in_changes_between_members_as_percent_of_their_mean_size": null}}}, {"quantity": "the peak of the total cross section for ionisation by electrons, in Å²", "methods_and_checks": ["The binary-encounter-Bethe (BEB) model, on PySCF's Hartree–Fock orbitals with its threshold moved to DFT's ionisation energy, or on G₀W₀'s levels from ωB97X-D3(BJ). Both have core potentials beyond Ne. On 1 measured peak cross section of a transition metal's compound, BEB on Hartree–Fock's levels is off by 0.30 Å² (2.0%), but that is too few to judge."], "members": [{"member": "Zr(NMe2)3", "BEB on Hartree–Fock's levels": 28.4, "BEB on G₀W₀'s levels": 32.8}, {"member": "Zr(NMe2)2(OH)", "BEB on Hartree–Fock's levels": 22.2, "BEB on G₀W₀'s levels": 25.6}, {"member": "Zr(NMe2)(OH)2", "BEB on Hartree–Fock's levels": 16.1, "BEB on G₀W₀'s levels": 18.6}, {"member": "Zr(OH)3", "BEB on Hartree–Fock's levels": 9.88, "BEB on G₀W₀'s levels": 11.6}], "agreement": {"BEB on G₀W₀'s levels against BEB on Hartree–Fock's levels": {"on_each_member's_sign": {"agree": 4, "disagree": 0}, "on_each_pair's_order": {"agree": 6, "disagree": 0}, "mean_difference": 3.0, "mean_absolute_difference_as_percent_of_the_mean_size": 15.7, "mean_absolute_difference_in_changes_between_members_as_percent_of_their_mean_size": 14.5}}}, {"quantity": "the mean static electronic polarisability, in Å³", "methods_and_checks": ["ωB97M-V without its VV10 term, in PySCF, with all electrons in x2c-TZVPPall and diffuse functions. The polarisability is the electronic part alone, from the dipole in small static fields. The check that follows covers only the members that are marked as within it. On 16 measured polarisabilities (of hydrides, halides, three metallocenes and OsO4), ωB97M-V is off by a mean of 0.31 Å³ (3.6%), which passes the limit of 6% that was set beforehand, as do its trends."], "members": [{"member": "Zr(NMe2)3", "ωB97M-V": 24.8}, {"member": "Zr(NMe2)2(OH)", "ωB97M-V": 19.8}, {"member": "Zr(NMe2)(OH)2", "ωB97M-V": 14.7}, {"member": "Zr(OH)3", "ωB97M-V": 9.52}]}]}